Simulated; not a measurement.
{"series": "addition to dangling bonds, as the cover of the other sites changes (reaction: C₂H₂(g) → C₂H₂*; crystal: Si; face: (001)-2×1; at the two atoms of one dimer (bare Si and bare Si))", "what_changes": "the cover of the other sites", "about": "These values are gathered from the members' own records, and the series may have further members that aren't given here. A pair of members is compared in the methods that have both. The methods disagree on it if two put it in opposite orders, each by more than any stated margin, and it's otherwise too close to tell if one is within that margin. Signs are counted likewise. A percentage is null where the mean size is within the margin. Agreement between methods doesn't show that they're right.", "quantities": [{"quantity": "the reaction energy, in eV", "methods_and_checks": [{"for": ["H"], "about": "Plane-wave PAW DFT on slabs in the DFT code, with no zero-point terms. A learned potential proposed the structures, r²SCAN+rVV10 converged them, and any other method is a single point on those. This sort of step missed our check against measurements. Against the measured activation energy of acetylene's sticking on Si(001), with zero-point terms added and the lowest of our mechanisms, r²SCAN+rVV10 was 0.50 eV too low (311% of its size). On the same structures the error was 0.48 eV (302%) in HSE06-D3(BJ), 0.41 eV (255%) in rev-vdW-DF2, 0.01 eV (6%) in RPBE. An apparent activation energy of sticking is only a rough measure of the saddle's energy from the gas. RPBE has no dispersion term, so can put a state that dispersion binds, as it does a large adsorbed molecule, far too high. The methods' agreement is therefore also counted without it. A value “on a cluster” is a hybrid's on the slab, corrected to the named method on a cluster that is cut from it, and so isn't independent of that hybrid's."}, {"for": ["none"], "about": "Plane-wave PAW DFT on slabs in the DFT code, with no zero-point terms. A learned potential proposed the structures, r²SCAN+rVV10 converged them, and any other method is a single point on those. This sort of step missed our check against measurements. Against the measured activation energy of acetylene's sticking on Si(001), with zero-point terms added and the lowest of our mechanisms, r²SCAN+rVV10 was 0.50 eV too low (311% of its size). On the same structures the error was 0.48 eV (302%) in HSE06-D3(BJ), 0.41 eV (255%) in rev-vdW-DF2, 0.01 eV (6%) in RPBE. An apparent activation energy of sticking is only a rough measure of the saddle's energy from the gas. RPBE has no dispersion term, so can put a state that dispersion binds, as it does a large adsorbed molecule, far too high. The methods' agreement is therefore also counted without it."}], "members": [{"member": "H", "r²SCAN+rVV10": -3.14, "CCSD(T) on a cluster": -2.94, "HSE06-D3(BJ)": -3.2, "rev-vdW-DF2": -2.88, "RPBE": -2.48, "ωB97M-V on a cluster": -3.08}, {"member": "none", "note": "Its own record lists a doubt.", "r²SCAN+rVV10": -3.03, "HSE06-D3(BJ)": -3.06, "rev-vdW-DF2": -2.76, "RPBE": -2.34}], "agreement": {"margin": 0.03, "all methods but CCSD(T) on a cluster and RPBE and ωB97M-V on a cluster": {"on_each_member's_sign": {"agree": 2, "disagree": 0}, "on_each_pair's_order": {"agree": 1, "disagree": 0}}, "all methods": {"on_each_member's_sign": {"agree": 2, "disagree": 0}, "on_each_pair's_order": {"agree": 1, "disagree": 0}}, "HSE06-D3(BJ) against r²SCAN+rVV10": {"on_each_member's_sign": {"agree": 2, "disagree": 0}, "on_each_pair's_order": {"agree": 1, "disagree": 0}, "mean_difference": -0.045, "mean_absolute_difference_as_percent_of_the_mean_size": 1.5, "mean_absolute_difference_in_changes_between_members_as_percent_of_their_mean_size": 27.3}, "rev-vdW-DF2 against r²SCAN+rVV10": {"on_each_member's_sign": {"agree": 2, "disagree": 0}, "on_each_pair's_order": {"agree": 1, "disagree": 0}, "mean_difference": 0.265, "mean_absolute_difference_as_percent_of_the_mean_size": 8.6, "mean_absolute_difference_in_changes_between_members_as_percent_of_their_mean_size": 9.1}, "RPBE against r²SCAN+rVV10": {"on_each_member's_sign": {"agree": 2, "disagree": 0}, "on_each_pair's_order": {"agree": 1, "disagree": 0}, "mean_difference": 0.675, "mean_absolute_difference_as_percent_of_the_mean_size": 21.9, "mean_absolute_difference_in_changes_between_members_as_percent_of_their_mean_size": 27.3}}}]}